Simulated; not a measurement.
{"formula": "Sc2Ni12P7", "space_group": "P-6", "property": "relaxed structure and formation energy", "method": {"name": "r²SCAN", "program": "dft", "known_error": "On compounds other than oxides and halides in our tests, it missed measured formation enthalpies by 0.06 eV per atom and volumes by 1.6% on average. Its competing phases and elements may have used one too. Put on one zero, their energies agreed within 0.13 meV per atom in nine of ten, but about one magnetic run in fifty ended in another state."}, "notes": ["A learned potential took the relaxation's first steps, and DFT finished it. No distortion of lower symmetry was looked for, except any that an order of spins or orbitals brings, so the crystal may be unstable against one.", "The hull is built from a list of measured and predicted phases of these elements, in the same method. Most of those were relaxed by a learned potential and then loosely by DFT, which in a few left the potential's cell as it was.", "In our tests the cohesive energies of 22 transition metals missed by 0.4 eV per atom on average, and a compound carries its elements' errors in proportion.", "The states at the Fermi level are averaged over about 0.1 eV.", "A label such as Sc1 counts that element's sites, in the structure's order.", "Our list of phases has no other structure of this formula, so none was compared."], "values": {"formation_energy_eV_per_atom": -0.796, "energy_above_hull_meV_per_atom": 0, "cohesive_energy_eV_per_atom": 4.97, "band_gap_eV": 0.0, "states_at_fermi_level_per_eV_per_atom": 0.52, "unenhanced_sommerfeld_coefficient_mJ_per_K2_per_mol_of_atoms": 1.23, "density_g_per_cm3": 6.82, "volume_Å3_per_atom": 11.73, "magnetic_order": "none", "dimensions_of_bonding": 3, "is_polar": false, "nearest_neighbours_Å": {"Ni–P": 2.14, "Sc–P": 2.77}, "neighbours": {"Sc1": "6 P at 2.78 Å, 12 Ni (6 at 2.93, 3 at 3.02 and 3 at 3.18 Å) and 2 Sc at 3.57 Å [ScP₆ trigonal prism]", "Sc2": "6 P at 2.77 Å, 9 Ni (6 at 2.88 and 3 at 3.08 Å) and 2 Sc at 3.57 Å [ScP₆ trigonal prism; 3 more Ni at 3.46 Å]", "Ni1 and Ni3": "4 P at 2.17 to 2.31 Å, 5 Ni at 2.49 to 2.74 Å and 3 Sc at 2.88 to 3.18 Å [NiP₄ tetrahedron, angles 101 to 114°]", "Ni2": "4 P (1 at 2.14, 1 at 2.22 and 2 at 2.27 Å), 7 Ni at 2.49 to 2.66 Å and 1 Sc at 3.02 Å [NiP₄ tetrahedron, angles 98 to 115°]", "Ni4": "5 P (1 at 2.29, 2 at 2.47 and 2 at 2.51 Å) and 9 Ni at 2.63 to 2.95 Å", "P1": "9 Ni (3 at 2.14 and 6 at 2.47 Å) [PNi₉ tricapped trigonal prism]", "P2": "7 Ni at 2.17 to 2.51 Å and 2 Sc at 2.77 Å", "P3": "7 Ni at 2.19 to 2.31 Å and 2 Sc at 2.78 Å"}, "lowest_mixture_of_other_formulas": [{"formula": "ScNi3P2", "space_group": "C2/m", "share_of_atoms": 0.571, "formation_energy_eV_per_atom": -0.951, "structure_is_from": "Alexandria"}, {"formula": "Ni2P", "space_group": "Fm-3m", "share_of_atoms": 0.429, "formation_energy_eV_per_atom": -0.524, "structure_is_from": "Alexandria"}], "energy_above_that_mixture_meV_per_atom": -27}, "measured": ["Measured at 295 K: a = 9.074 Å and c = 3.592 Å (Oryshchyn et al., Zeitschrift für Kristallographie - New Crystal Structures 214, 428, 1999; COD 8101626). The relaxed volume is 3.9% smaller. In the measured cell, the relaxed fractional coordinates put every atom within 0.05 Å of its measured place.", "Measured: volume 12.20 Å³/atom (295 K, diffraction)."], "structure": {"cell": {"a": 8.92, "c": 3.574}, "sites": [["Sc", "1a", 0, 0, 0], ["Sc", "1d", "1/3", "2/3", 0.5], ["Ni", "3j", 0.1021, 0.3965, 0], ["Ni", "3j", 0.3908, 0.2122, 0], ["Ni", "3k", 0.0498, 0.7677, 0.5], ["Ni", "3k", 0.5411, 0.1138, 0.5], ["P", "1e", "2/3", "1/3", 0], ["P", "3j", 0.0793, 0.6281, 0], ["P", "3k", 0.2557, 0.0399, 0.5]], "relaxed_in": "r²SCAN", "before_relaxation": {"source": "a measured one from the Crystallography Open Database", "space_group": "P-6", "cell": {"a": 9.074, "c": 3.592}, "sites": [["Sc", "1a", 0, 0, 0], ["Sc", "1d", "1/3", "2/3", 0.5], ["Ni", "3j", 0.1038, 0.3958, 0], ["Ni", "3j", 0.3853, 0.211, 0], ["Ni", "3k", 0.0525, 0.7715, 0.5], ["Ni", "3k", 0.5433, 0.1124, 0.5], ["P", "1e", "2/3", "1/3", 0], ["P", "3j", 0.0831, 0.6287, 0], ["P", "3k", 0.2559, 0.0444, 0.5]]}}, "notes_on_the_results": {"notes": ["The formation energy is relative to hcp Sc (ferromagnetic in r²SCAN, unlike the real metal; the moments lower it by about 40 meV per atom), ferromagnetic fcc Ni and black P (measured enthalpies start from red P or else from white P, which lies higher).", "The Ni₂P in the mixture lies 33 meV per atom below a measured form, which is in space group P-62m (COD 1537576).", "The relaxed crystal is itself among the listed phases, one from the Materials Project, and the Materials Project or the COD lists a sample in its space group.", "No lower state came from starting with parallel or opposed spins."]}, "run_times": {"relaxation_and_ground_state": ["r²SCAN single point, 2 runs (21 atoms): 20 s (160 k-points, light settings) and 44 s (63 k-points, spin-polarised) on 4 vCPUs (AMD EPYC).", "r²SCAN single point, 10 runs: from 14 s (21 atoms, 160 k-points, spin-polarised, light settings) to 50 s (42 atoms, 80 k-points, spin-polarised, light settings) on 16 vCPUs, summing to 4.0 min.", "r²SCAN relaxation (21 atoms, 275 k-points, 5 steps): 20 s on 16 vCPUs (AMD EPYC).", "r²SCAN single point with band energies (21 atoms, 275 k-points, bands at 132 k-points): 37 s on 16 vCPUs (AMD EPYC).", "Together these used 84 vCPU-minutes."]}}